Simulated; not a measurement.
{"formula": "TiCl2", "space_group": "P-3m1", "property": "relaxed structure and ground state", "method": {"name": "PBE+D3", "program": "dft", "in_general": "The crystal is relaxed with density functional theory in a plane-wave PAW code, using PBE+D3, with spin. That is PBE, a GGA functional, with the D3(BJ) correction for dispersion forces. DFT starts from a learned potential's guess (PET-MAD or PET-OMat) where that lies near the starting structure, and from the starting structure too where the guess goes far. A few collinear magnetic orders are tried wherever a moment survives, and the relaxation keeps the starting symmetry unless such an order lowers it. All this is at 0 K, for perfectly ordered crystals, without zero-point energy, spin–orbit coupling or a Hubbard U.", "caveats": ["The ground state's runs didn't search the filling of the open d or f shell, so a state of lower energy, perhaps with a gap, may have been missed."]}, "values": {"volume_Å3_per_atom": 19.15, "density_g_per_cm3": 3.43, "formation_energy_eV_per_atom": -1.543, "band_gap_eV": 0.0, "magnetic_order": "antiferromagnetic", "net_spin_moment_μB_per_formula_unit": 0.0, "largest_atomic_spin_moment_μB": 0.52}, "structure": {"cell": {"a": 3.258, "c": 6.253}, "sites": [["Ti", "1a", 0, 0, 0], ["Cl", "2d", "1/3", "2/3", 0.2551]], "relaxed_in": "PBE+D3", "starting_structure": "a calculated one from the Materials Project", "before_relaxation": {"space_group": "P-3m1", "cell": {"a": 3.527, "c": 6.824}, "sites": [["Ti", "1a", 0, 0, 0], ["Cl", "2d", "1/3", "2/3", 0.2195]]}}, "measured": ["Measured at an unlisted temperature: a = 3.561 Å and c = 5.875 Å (Wyckoff, Crystal Structures, volume 1, 1963; COD 9009121). The relaxed volume is 10.9% smaller. Only the cell is compared, since that entry's coordinates are uncertain."], "notes_on_the_results": {"notes": ["Relaxed TiCl₂: space group P-3m1, 3 atoms in the primitive cell, 19.15 Å³ per atom, 3.43 g/cm³", "Neighbours: Ti has 6 Cl at 2.47 Å and 6 Ti at 3.26 Å [TiCl₆ octahedron, angles 83 to 97°]. Cl has 3 Ti at 2.47 Å.", "The strongest bonds, judged by their lengths, form layers, and the shortest contact between those is Cl–Cl at 3.59 Å.", "DFT ends in this structure both from the starting structure and from a learned potential's guess.", "Formation energy: −1.543 eV per atom, from ω-Ti (space group P6/mmm; PBE+D3 puts this form 15 meV per atom lower than hcp Ti) and Cl₂ molecules.", "Magnetism: undecided, since the lowest states are too close to rank with confidence. The results here are for one of them, which is antiferromagnetic, with no net moment. Spins are opposed in 2/3 of the Ti–Ti pairs at 3.26 Å. The spins form alternating (011) layers, 2.6 Å apart. The moments within atomic spheres, whose radii are about 0.4 of each atom's shortest bond and so grow with it, are Ti ±0.52 μB.", "This is the lowest state found from seven collinear starts. On the structure relaxed from parallel spins, rougher runs with fewer k-points give the states these energies in meV per Ti, by the share of Ti–Ti pairs that are opposed: parallel (0.3 μB on Ti), −3.3; this order (2/3 at 3.24 Å and all at 6.27 Å), −3.2; 2/3 at 3.24 Å and half at 6.27 Å, −3.2; 2/3 at 3.24 Å and none at 6.27 Å, −2.7; no moments, 0. With each relaxed and with the full k-points, this state lies 2.4 meV per Ti below the state without moments.", "Band gap (PBE+D3): none, so it is a metal. The density of states at the Fermi level, averaged over about 0.1 eV, is 0.64 per eV per atom."]}, "run_times": {"this_calculation": ["PBE+D3 single point, 31 runs: from 3 s (3 atoms, 375 k-points, spin-polarised, light settings) to 12 s (12 atoms, 144 k-points, spin-polarised, light settings) on 4 vCPUs, summing to 2.8 min.", "PBE+D3 relaxation, 9 runs (3 atoms): from 6 s (864 k-points, 7 steps) to 16 s (864 k-points, spin-polarised, 5 steps) on 4 vCPUs, summing to 90 s.", "PBE+D3 relaxation, 11 runs: from 6 s (6 atoms, 405 k-points, spin-polarised, 7 steps) to 58 s (3 atoms, 4,400 k-points, spin-polarised, 7 steps) on 16 vCPUs, summing to 3.9 min.", "PBE+D3 relaxation (6 atoms, 792 k-points, spin-polarised, 7 steps): 4.1 min on 16 vCPUs (AMD EPYC).", "PBE+D3 single point (6 atoms, 792 k-points, spin-polarised): 23 s on 16 vCPUs (AMD EPYC).", "PBE+D3 single point with band energies (6 atoms, 2,304 k-points, bands at 516 k-points, spin-polarised): 12 s on 16 vCPUs (AMD EPYC).", "s-dftd3, D3 dispersion energies at several volumes (3 atoms): 1 s on 4 vCPUs (Intel Xeon).", "Together these used 2.6 vCPU-hours."]}}